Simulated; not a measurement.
{"formula": "Ag2SiF6", "space_group": "C2/m", "property": "phonon spectrum", "method": {"name": "harmonic phonons by finite displacements in r²SCAN", "program": "The DFT code for the forces and phonopy 4.13 for the dynamical matrices, with our own scripts for the force constants, their interpolation and the sums", "known_error": "In our tests of r²SCAN on insulators without moments, the highest optical frequency at Γ, without any longitudinal shift, was typically 1.3% from the measured one (91 crystals) and the entropy at 298 K 1.2% (62), with nine in ten within about 6 and 4%, but one soft polar mode was 30% too low. Those tests had phonopy's usual interpolation, and not this one, which hasn't been tested against measurement. It's least sure for the softest sound waves, which it can make too stiff or too soft, and so for the displacements, above all in layers, chains or molecules."}, "notes": ["The force constants are from frozen waves at 6 distinct wavevectors, on a superlattice that is at least 10 Å across. One further wave was calculated apart, and the interpolation doesn't use it.", "The LO–TO splitting is from Born charges and ε∞ found by perturbation theory with r²SCAN.", "The optical frequencies at Γ are without the shift of the longitudinal modes.", "The sums over the modes are given whether or not the crystal survives to each temperature, and leave out anharmonicity and thermal expansion.", "An instability between the calculated wavevectors could be missed, as could a weak one to a uniform strain.", "The Debye temperature is that of a Debye spectrum with the same mean frequency, and can lie far from the usual one, which rests on the sound waves.", "Wavevectors q are in the reciprocal axes of the conventional cell.", "The remaining notes are on the crystal's structure and ground state.", "r²SCAN puts Cu's and Ag's filled d levels too high, so such a compound's gap is typically 1 to 2 eV too narrow, and can close."], "values": {"has_imaginary_modes": false, "highest_frequency_cm-1": 793, "optical_frequencies_at_gamma_cm-1": [40, 59, 66, 74, 96, 96, 101, 128, 152, 249, 259, 292, 394, 406, 407, 458, 460, 468, 475, 476, 646, 701, 704, 716], "highest_longitudinal_frequency_at_gamma_cm-1": 793, "frequencies_at_zone_boundary_cm-1": {"q = (1, 0, 0)": [20, 41, 53, 54, 54, 65, 90, 100, 100, 134, 137, 155, 259, 264, 282, 383, 398, 429, 458, 469, 470, 475, 492, 644, 716, 731, 747], "q = (1, 0, 1/2)": [21, 22, 31, 42, 64, 75, 80, 90, 104, 130, 142, 146, 254, 266, 286, 389, 403, 418, 457, 463, 472, 482, 484, 645, 700, 711, 782], "q = (0, 0, 1/2)": [22, 34, 53, 65, 67, 71, 81, 90, 107, 111, 149, 162, 246, 261, 293, 387, 401, 416, 459, 460, 478, 486, 487, 645, 702, 707, 775], "q = (1/2, 1/2, 0)": [27, 38, 41, 61, 69, 70, 93, 103, 113, 127, 133, 150, 257, 270, 283, 393, 401, 415, 460, 466, 473, 475, 490, 643, 701, 713, 765], "q = (1/2, 1/2, 1/2)": [40, 42, 50, 62, 64, 74, 75, 113, 116, 118, 149, 153, 258, 269, 286, 387, 401, 409, 460, 462, 477, 485, 497, 643, 711, 715, 757]}, "dispersion_cm-1": {"(ζ, 0, 0)": {"ζ = 0": [0, 0, 0, 40, 59, 66, 74, 96, 101, 128, 141, 153, 249, 259, 293, 394, 406, 407, 458, 468, 475, 476, 479, 646, 704, 714, 774], "ζ = 1/2*": [19, 34, 46, 48, 56, 59, 78, 92, 110, 128, 139, 154, 254, 262, 287, 389, 402, 418, 458, 469, 473, 477, 486, 645, 709, 723, 759], "ζ = 1": [20, 41, 53, 54, 54, 65, 90, 100, 100, 134, 137, 155, 259, 264, 282, 383, 398, 429, 458, 469, 470, 475, 492, 644, 716, 731, 747]}, "(0, ζ, 0)": {"ζ = 0": [0, 0, 0, 40, 59, 66, 74, 96, 96, 128, 149, 152, 249, 262, 292, 394, 406, 407, 460, 468, 475, 476, 480, 646, 701, 716, 774], "ζ = 1/2*": [26, 32, 53, 56, 66, 70, 90, 100, 120, 127, 134, 156, 259, 270, 281, 394, 401, 409, 461, 465, 472, 481, 490, 643, 713, 714, 755], "ζ = 1": [20, 41, 53, 54, 54, 65, 90, 100, 100, 134, 137, 155, 259, 264, 282, 383, 398, 429, 458, 469, 470, 475, 492, 644, 716, 731, 747]}, "(0, 0, ζ)": {"ζ = 0": [0, 0, 0, 40, 59, 66, 74, 96, 101, 105, 128, 188, 249, 259, 292, 394, 406, 407, 458, 463, 475, 476, 489, 646, 704, 710, 783], "ζ = 1/4*": [18, 20, 48, 51, 65, 68, 77, 94, 105, 107, 132, 179, 248, 260, 292, 390, 404, 412, 459, 460, 477, 482, 488, 645, 703, 708, 779], "ζ = 1/2": [22, 34, 53, 65, 67, 71, 81, 90, 107, 111, 149, 162, 246, 261, 293, 387, 401, 416, 459, 460, 478, 486, 487, 645, 702, 707, 775]}}, "density_of_states": {"bin_width_cm-1": 40, "percent_of_modes": [6, 17, 10, 9, 1, 0, 7, 4, 0, 4, 7, 12, 6, 0, 0, 0, 4, 6, 4, 2]}, "mean_frequency_cm-1": 305, "mean_frequency_by_element_cm-1": {"Ag": 76, "Si": 549, "F": 340}, "debye_temperature_of_the_mean_frequency_K": 584, "widest_gap_cm-1": 145, "branch_groups": [{"branches": 12, "range_cm-1": [0, 196], "kinetic_energy_percent": {"Ag": 50, "F": 45}}, {"branches": 2, "range_cm-1": [246, 271], "kinetic_energy_percent": {"F": 100}}, {"branches": 1, "range_cm-1": [280, 293], "kinetic_energy_percent": {"F": 99}}, {"branches": 3, "range_cm-1": [383, 429], "kinetic_energy_percent": {"F": 99}}, {"branches": 5, "range_cm-1": [457, 497], "kinetic_energy_percent": {"F": 90, "Si": 10}}, {"branches": 1, "range_cm-1": [642, 646], "kinetic_energy_percent": {"F": 100}}, {"branches": 3, "range_cm-1": [700, 793], "kinetic_energy_percent": {"Si": 61, "F": 39}}], "zero_point_energy_meV_per_atom": 56.6, "vibrational_free_energy_meV_per_atom": {"50 K": 56, "100 K": 51, "200 K": 34, "298 K": 9, "600 K": -106, "1000 K": -315}, "vibrational_entropy_J_per_K_mol_atoms": {"50 K": 5.3, "100 K": 11.6, "200 K": 21.1, "298 K": 28.4, "600 K": 43.7, "1000 K": 56.0}, "isochoric_heat_capacity_J_per_K_mol_atoms": {"50 K": 7.1, "100 K": 11.1, "200 K": 16.7, "298 K": 19.9, "600 K": 23.4, "1000 K": 24.3}, "isochoric_specific_heat_at_298_K_J_per_g_K": 0.501, "mean_on_site_force_constant_N_per_m": {"Ag": 49, "Si": 604, "F": 174}, "rms_displacement_along_one_axis_at_298_K_Å": {"Ag": 0.169, "Si": 0.135, "F": 0.19}, "rms_displacement_along_one_axis_at_0_K_Å": {"Ag": 0.052, "Si": 0.049, "F": 0.073}, "rms_displacement_by_axis_at_298_K_Å": {"Ag": {"a": 0.171, "b": 0.175, "c": 0.143}, "Si": {"a": 0.14, "b": 0.136, "c": 0.13}, "F": {"a": 0.181, "b": 0.202, "c": 0.173}}}, "structure": {"cell": {"a": 9.437, "b": 5.348, "c": 5.894, "beta": 128.36}, "sites": [["Ag", "4i", 0.222, 0, 0.7162], ["Si", "2a", 0, 0, 0], ["F", "4i", 0.219, 0, 0.3042], ["F", "8j", 0.048, 0.2238, 0.8531]], "relaxed_in": "r²SCAN", "starting_structure": "a calculated one from the Alexandria database"}, "ground_state": {"method": "r²SCAN", "program": "dft", "energy_above_hull_meV_per_atom": 0, "magnetic_order": "none"}, "notes_on_the_results": {"notes": ["For the interpolation, each force constant, apart from the dipoles' part, which is summed by Ewald's method, is shared among its pair's periodic images, with weights that fall as the seventh power of their distance, and the shares are then adjusted to meet Born and Huang's conditions of rotational invariance and zero stress. That leaves the modes at the superlattice's own wavevectors as they were calculated.", "Calculated apart, the lowest mode is 14 cm⁻¹ at q = (0, 1/4, 0), where the interpolation gives 15.", "The zone's boundary is listed only where a wave doubles the cell. The softest mode there has 61% of its kinetic energy on Ag and 39% on F, and moves the atoms mostly along b. F moves furthest.", "The dispersion's lines are in the reciprocal axes of the conventional cell, and run from Γ up to the wave that doubles the primitive cell. A point with * is interpolated, which is least sure for the lowest branches, and can make a real mode imaginary, or an imaginary one real. At ζ = 0 the longitudinal modes have their shift for that direction.", "The remaining notes are on the crystal's structure and ground state.", "The crystal's relaxation began in space group P2_1/c with 18 atoms in the primitive cell, and ended within 0.03 Å of the higher symmetry of space group C2/m."]}, "run_times": {"this_property": ["r²SCAN single point, 76 runs: from 11 s (9 atoms, 128 k-points) to 35 s (18 atoms, 64 k-points) on 4 vCPUs, summing to 29 min.", "r²SCAN single point, 7 runs (72 atoms, 16 k-points): 27 to 38 s each on 16 vCPUs (AMD EPYC), summing to 4.0 min.", "r²SCAN DFPT permittivity and Born charges with their ground state (9 atoms, 75 k-points, further k-points of its own for the field's response): 17 s on 16 vCPUs (AMD EPYC).", "phonopy, phonon spectrum and thermal properties from given force constants (9 atoms): 4 s on 4 vCPUs (AMD EPYC).", "phonopy, phonon spectrum and thermal properties from given force constants (9 atoms): 21 s on 1 vCPU (Intel Xeon).", "phonopy, phonon density of states from given force constants (9 atoms): 9 s on 1 vCPU (Intel Xeon).", "phonopy, phonon dispersion from given force constants (9 atoms): 1 s on 1 vCPU (Intel Xeon).", "Together these used 3.1 vCPU-hours."]}}